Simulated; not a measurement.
{"formula": "Ca2MgGaN", "space_group": "P4/mmm", "property": "relaxed structure and formation energy", "method": {"name": "r²SCAN", "program": "dft", "known_error": "On compounds other than oxides and halides in our tests, it missed measured formation enthalpies by 0.06 eV per atom and volumes by 1.6% on average. Its competing phases and elements may have used any of our builds. Put on one zero, their energies agreed within 0.13 meV per atom in nine of ten, but about one magnetic run in fifty ended in another state."}, "notes": ["A learned potential took the relaxation's first steps, and DFT finished it. No distortion of lower symmetry was looked for, except any that an order of spins or orbitals brings, so the crystal may be unstable against one.", "The hull is built from a list of measured and predicted phases of these elements, in the same method. Most of those were relaxed by a learned potential and then loosely by DFT, which in a few left the potential's cell as it was.", "The states at the Fermi level are averaged over about 0.1 eV.", "The formation energy is relative to fcc Ca, hcp Mg, α-Ga and N₂ molecules.", "Our list of phases has no other structure of this formula, so none was compared."], "caution": "Some of these results are doubtful; see the notes after them.", "structure": {"cell": {"a": 4.931, "c": 4.172}, "sites": [["Ca", "2e", 0, 0.5, 0.5], ["Mg", "1a", 0, 0, 0], ["Ga", "1c", 0.5, 0.5, 0], ["N", "1b", 0, 0, 0.5]], "relaxed_in": "r²SCAN", "before_relaxation": {"source": "a calculated one from the Alexandria database", "space_group": "P4/mmm", "cell": {"a": 4.96, "c": 4.209}, "sites": [["Ca", "2e", 0, 0.5, 0.5], ["Mg", "1a", 0, 0, 0], ["Ga", "1c", 0.5, 0.5, 0], ["N", "1b", 0, 0, 0.5]]}}, "values": {"formation_energy_eV_per_atom": -0.635, "energy_above_hull_meV_per_atom": 101, "cohesive_energy_eV_per_atom": 3.34, "band_gap_eV": 0.0, "states_at_fermi_level_per_eV_per_atom": 0.56, "unenhanced_sommerfeld_coefficient_mJ_per_K2_per_mol_of_atoms": 1.31, "density_g_per_cm3": 3.08, "volume_Å3_per_atom": 20.28, "magnetic_order": "antiferromagnetic", "kind_of_order_is_decided_in_this_method": true, "net_moment_μB_per_formula_unit": 0.0, "dimensions_of_bonding": 3, "is_polar": false, "nearest_neighbours_Å": {"Mg–N": 2.09, "Ca–N": 2.47, "Ca–Ga": 3.23}, "neighbours": {"Ca": "2 N at 2.47 Å (180° apart), 4 Mg at 3.23 Å and 4 Ga at 3.23 Å", "Mg": "2 N at 2.09 Å (180° apart), 8 Ca at 3.23 Å and 4 Ga at 3.49 Å", "Ga": "8 Ca at 3.23 Å and 4 Mg at 3.49 Å [cuboctahedron]", "N": "2 Mg at 2.09 Å (180° apart) and 4 Ca at 2.47 Å [NMg₂Ca₄ octahedron]"}, "shortest_distances_of_other_pairs_Å": {"Ca–Ca": 3.49}, "lowest_mixture_of_other_formulas": [{"formula": "Ca6Ga5N", "space_group": "R-3c", "share_of_atoms": 0.48, "formation_energy_eV_per_atom": -0.672, "structure_is_by_analogy": true}, {"formula": "CaMg2N2", "space_group": "P-3m1", "share_of_atoms": 0.325, "formation_energy_eV_per_atom": -0.98, "structure_is_from": "the Materials Project"}, {"formula": "CaMg2", "space_group": "P6_3/mmc", "share_of_atoms": 0.105, "formation_energy_eV_per_atom": -0.131, "structure_is_from": "the Materials Project"}, {"formula": "Ca2N", "space_group": "R-3m", "share_of_atoms": 0.09, "formation_energy_eV_per_atom": -0.897, "structure_is_from": "the Materials Project"}], "energy_above_that_mixture_meV_per_atom": 101}, "notes_on_the_results": {"notes": ["Only some starts reach its moments, and DFT often gives such a metal moments that the real one lacks, so this one's may not be real."]}, "run_times": {"relaxation_and_ground_state": ["The learned potential PET-MAD, first guess at the structure, which DFT may not use (5 atoms): 16 s on 4 vCPUs (AMD EPYC).", "r²SCAN single point, 13 runs: from 3 s (5 atoms, 384 k-points, light settings) to 35 s (10 atoms, 160 k-points, spin-polarised, light settings) on 4 vCPUs, summing to 2.5 min.", "r²SCAN relaxation, 3 runs (5 atoms): from 8 s (800 k-points, 4 steps) to 34 s (360 k-points, spin-polarised, 5 steps) on 4 vCPUs, summing to 52 s.", "r²SCAN relaxation (10 atoms, 400 k-points, spin-polarised, 4 steps): 20 s on 16 vCPUs (Intel Xeon).", "r²SCAN single point with band energies (10 atoms, 400 k-points, bands at 121 k-points, spin-polarised): 22 s on 16 vCPUs (Intel Xeon).", "Together these used 26 vCPU-minutes."]}}